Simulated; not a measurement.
{"formula": "BaPt4B4", "space_group": "I4/m", "property": "plasma frequency and Fermi velocity", "method": {"name": "r²SCAN", "program": "The DFT code and BoltzTraP2 26.3.1", "known_error": "In our tests on 28 metals, its plasma frequencies missed the measured ones by 13% in the median and were mostly too high, most of all in the magnets Fe and FeSn, at 1.7 and 2.6 times the measured."}, "notes": ["BoltzTraP2 interpolated the bands from 644 irreducible k-points. The sums over the Fermi surface are at 300 K, without spin–orbit coupling. The plasma frequency is Drude's, unscreened. All electrons are taken to have one mean free path λ, which isn't calculated. Correlations that make electrons heavier are left out."], "structure": {"cell": {"a": 8.499, "c": 3.534}, "sites": [["Ba", "2a", 0, 0, 0], ["Pt", "8h", 0.166, 0.4162, 0], ["B", "8h", 0.2249, 0.6759, 0]], "relaxed_in": "r²SCAN", "starting_structure": "a calculated one from the Alexandria database"}, "values": {"plasma_frequency_eV": 3.46, "rms_fermi_velocity_1e5_m_per_s": 5.92, "resistivity_times_mean_free_path_1e-16_ohm_m2": 25.0, "lowest_plasma_frequency_eV": 2.68, "highest_plasma_frequency_eV": 4.64, "resistivity_times_mean_free_path_along_best_axis_1e-16_ohm_m2": 14.5, "resistivity_times_mean_free_path_along_worst_axis_1e-16_ohm_m2": 39.4}, "ground_state": {"method": "r²SCAN", "program": "dft", "energy_above_hull_meV_per_atom": 77, "magnetic_order": "none"}, "notes_on_the_results": {"notes": ["The plasma frequency is 2.68 eV in the ab plane and 4.64 along c, with a root mean square of 3.46. On their own k-mesh, these sums have 0.19 states per eV and atom at the Fermi level.", "The resistivity times λ is 39.4 × 10⁻¹⁶ Ω m² in the ab plane and 14.5 along c, with a harmonic mean of 25.0."]}, "run_times": {"this_property": ["r²SCAN single point with band energies (9 atoms, 375 k-points, bands at 96 k-points): 14 s on 4 vCPUs (Intel Xeon).", "r²SCAN single point with band energies, 4 runs (9 atoms, 375 k-points): from 7 s (bands at 214 k-points) to 17 s (bands at 320 k-points) on 16 vCPUs, summing to 50 s.", "BoltzTraP2, band interpolation and Boltzmann transport, 3 runs (9 atoms, 4 bands): from 4 s (96 irreducible k-points) to 9 s (644 irreducible k-points) on 4 vCPUs (AMD EPYC), summing to 18 s.", "Together these used 15 vCPU-minutes."]}}